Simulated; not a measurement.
{"formula": "Cs3TlNp3Se8", "space_group": "R-3m", "property": "Mössbauer parameters", "of": {"nucleus": "237Np"}, "method": {"name": "r²SCAN+rVV10", "program": "dft", "known_error": "In our tests its isomer shifts missed 6 measured ones by 6 mm/s on average, of a range of 92."}, "notes": ["The parameters are for atoms at rest. They are calculated with harder PAW data than usual. Velocities are for the γ ray of 59.54 keV. The coupling is eQVzz, for the ground level's tabulated quadrupole moment Q of +3886 mb (Stone, IAEA, INDC(NDS)-0833, 2021).", "The isomer shift is against NpAl₂, from the density at the nucleus by a straight line that is fitted to the measured shifts of 6 sites. So few sites, of which only one is in a metal, make the known error itself unsure. The one of Np(VI) was missed by 16 mm/s when it was left out of the fit. We haven't compared this nucleus's calculated couplings with measured ones.", "Spin–orbit coupling is left out, which can move the gradients at and beside Tl and Np. In our tests it moved some heavy elements' by next to nothing, and Bi's in Bi₂Se₃ by over half.", "The gradients are those of the magnetic state, whose order, uneven filling of the orbitals or slight distortion can give a site a gradient or an asymmetry that the structure's symmetry forbids.", "A range runs over a site's atoms, which the magnetic state makes differ.", "The remaining notes are on the crystal's structure and ground state.", "A partly filled 5f shell has several states in r²SCAN, and a calculation can end in one that is up to 0.1 eV per atom above the lowest, with another gap and another ranking of the magnetic orders.", "The ground state's moments on neptunium are the spins alone, without the orbital moments that spin–orbit coupling brings. The real moments on neptunium, and their order, may be quite different, or they may vanish.", "r²SCAN puts the filled 5f levels of neptunium too high and the empty ones too low, so the real gap may be much wider than r²SCAN's.", "The ground state's band edges weren't searched for again with spin–orbit coupling, so its gap with that may be too wide. The ground state's two gaps alone don't show whether spin–orbit coupling has inverted the bands.", "r²SCAN+rVV10 can choose the wrong magnetic order, or give one to a crystal that really has none."], "caution": "The crystal's structure or ground state is in some doubt; see the notes after the results.", "structure": {"cell": {"a": 8.53, "c": 24.926}, "sites": [["Cs", "9d", 0.5, 0, 0.5], ["Tl", "3a", 0, 0, 0], ["Np", "9e", 0.5, 0, 0], ["Se", "6c", 0, 0, 0.2708], ["Se", "18h", 0.1578, 0.8422, 0.6045]], "relaxed_in": "r²SCAN+rVV10", "starting_structure": "a calculated one from the Alexandria database"}, "values": {"sites": {"Np": {"isomer_shift_mm_per_s": {"from": 1, "to": 11}, "quadrupole_coupling_mm_per_s": null}}}, "ground_state": {"method": "r²SCAN+rVV10", "program": "dft", "energy_above_hull_meV_per_atom": 39, "magnetic_order": "antiferromagnetic"}, "notes_on_the_results": {"notes": ["At Np the calculation gives a quadrupole coupling eQVzz of −36.42 to +30.50 mm/s, from Vzz = −18.6 to +15.6 and η = 0.32 to 0.81, with Vzz in 10²¹ V/m².", "No quadrupole coupling is given as a value, since the f shell may be partly filled, and this calculation can't be relied on for which of its orbitals are filled.", "No hyperfine field is given, since at Np it usually comes mostly from the 5f electrons' orbital moment, which needs spin–orbit coupling.", "The remaining notes are on the crystal's structure and ground state.", "In its magnetic order, a distortion strains the crystal by up to 0.7% and shifts atoms by up to 0.04 Å, which is averaged out in the structure that is given."]}, "run_times": {"this_property": ["r²SCAN+rVV10 single point with electric field gradients (30 atoms, 100 k-points, spin-polarised, 800 eV cutoff): 91 min on 32 vCPUs (Intel Xeon)."]}}